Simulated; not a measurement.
{"formula": "SrMg5Sb4", "space_group": "P-3m1", "property": "large polarons", "method": {"name": "r²SCAN+rVV10, by Fröhlich's model and Feynman's solution of it, from the band masses, the Born charges and the vibrations at Γ, with the response to a field in r²SCAN", "program": "dft", "known_error": "In our tests on six simple semiconductors and halides, the electrons' coupling lay within 20% of the value that follows from measurements in five (listed by Devreese, arXiv:cond-mat/0004497) and was half of it in CuCl (whose measured phonon we took from memory), and holes, edges of d or f bands and compounds of Pb, Bi or Po weren't tested."}, "notes": ["Spin–orbit coupling is left out. Where an edge is made of the levels of Sb, other than s levels, it can change that carrier's mass severalfold, and the other values change with the mass.", "Masses are in electron masses, at the polar phonons' energy from each band edge, and α is the Fröhlich coupling. The model leaves out short-range forces, which can trap a carrier whatever its α.", "The remaining notes are on the crystal's structure and ground state.", "Without spin–orbit coupling, a narrow gap in r²SCAN+rVV10 of a compound of Sb, Te, Hg or Tl can be too wide as well as too narrow.", "With spin–orbit coupling a gap in r²SCAN+rVV10 is usually too narrow, so it needn't be nearer the real one than the gap without."], "caution": "Some of these results are doubtful; see the notes after them.", "structure": {"cell": {"a": 4.63, "c": 15.051}, "sites": [["Sr", "1a", 0, 0, 0], ["Mg", "1b", 0, 0, 0.5], ["Mg", "2d", "1/3", "2/3", 0.1972], ["Mg", "2d", "1/3", "2/3", 0.6722], ["Sb", "2d", "1/3", "2/3", 0.3914], ["Sb", "2d", "1/3", "2/3", 0.8648]], "relaxed_in": "r²SCAN+rVV10", "starting_structure": "a calculated one, made by putting other elements into a structure from the Materials Project or the Crystallography Open Database and relaxing it with the learned potential PET-OMat"}, "values": {"electron_frohlich_coupling": 0.892, "electron_polaron_binding_meV": 22, "electron_polaron_mass_m_e": 0.41, "hole_frohlich_coupling": 0.755, "hole_polaron_binding_meV": 18, "hole_polaron_mass_m_e": 0.32, "mean_longitudinal_polar_phonon_meV": 24}, "ground_state": {"method": "r²SCAN+rVV10", "program": "dft", "energy_above_hull_meV_per_atom": 8, "magnetic_order": "none"}, "notes_on_the_results": {"notes": ["ε∞ is 9.72 and ε₀ is 19.8, and 1/ε∞ − 1/ε₀, as a mean over directions, is 0.0523. The longitudinal polar modes that screen most lie between 17 and 33 meV.", "Electrons, at M: the conductivity mass is 0.32, and α uses ⟨√m⟩² = 0.51. Summed over the polar modes, α is 0.89, and with a mean phonon of 24 meV the length √(ħ/2mω) is 17.6 Å. The polaron is bound by 21.7 meV, and its mass is 0.41. With the band's anisotropy, the coupling adds to the polaron's mass, to first order, as α = 1.32 would in a round band. By direction and band, the masses run from about 0.14 to 3.8 or more, so one mass stands for them only roughly.", "Holes, at Γ: the conductivity mass is 0.27, and α uses ⟨√m⟩² = 0.34. Summed over the polar modes, α is 0.76, and with a mean phonon of 24 meV the length √(ħ/2mω) is 21.6 Å. The polaron is bound by 18.1 meV, and its mass is 0.32. With the band's anisotropy, the coupling adds to the polaron's mass, to first order, as α = 1.02 would in a round band. By direction and band, the masses run from about 0.099 to 0.81 or more, so one mass stands for them only roughly.", "Each band within 0.12 eV of an edge is calculated out to 0.4 Å⁻¹ from it, and interpolated smoothly between the calculated directions. The conductivity mass is from the carriers' mean squared speed in those bands, by Boltzmann's weights. Their kT is set to two fifths of the phonons' energy, so that a parabolic band's current would be carried at that energy.", "For the coupling and the range of masses, a band is taken as a parabola in each direction, which understates α and the polaron's mass where it flattens further out. Where it doesn't reach the phonons' energy, the parabola is fitted where it comes nearest to that, and is rough. In the coupling, a split-off band counts by its Boltzmann factor at 300 K, or is left out if it's over 0.04 eV away and flat in some direction. A polaron's mass is the conductivity mass times the factor that Feynman's whole solution gives for the ellipsoid that best fits its band.", "With so narrow a calculated gap, ε∞ and a light band's mass can be far off, and the polarons' values with them."]}, "run_times": {"this_property": ["r²SCAN+rVV10 finite-difference Γ-point phonons with their ground state (10 atoms, 72 k-points): 2.0 min on 4 vCPUs (Intel Xeon 6975P-C).", "r²SCAN DFPT permittivity and Born charges with their ground state (10 atoms, 72 k-points, 400-point k-mesh for the density and further k-points of its own for the field's response): 54 s on 16 vCPUs (AMD EPYC).", "r²SCAN+rVV10 single point with band energies, 2 runs (10 atoms, 98 k-points): 8 s (bands at 56 k-points) and 11 s (bands at 98 k-points) on 16 vCPUs (Intel Xeon).", "Together these used 28 vCPU-minutes."]}}